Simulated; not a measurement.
{"series": "The coherent twin boundary on (1 1 1) in fcc Ru, by biaxial strain", "what_changes": "the biaxial strain", "about": "These values are gathered from the members' own records, and the series may have further members that aren't given here. A pair of members is compared in the methods that have both. The methods disagree on it if two put it in opposite orders, each by more than any stated margin, and it's otherwise too close to tell if one is within that margin. Signs are counted likewise. A percentage is null where the mean size is within the margin. Agreement between methods doesn't show that they're right.", "quantities": [{"quantity": "the fault's energy, in mJ/m²", "methods_and_checks": [{"for": ["−2% of biaxial strain", "+2% of biaxial strain"], "about": "r²SCAN relaxed a member in our DFT code, with plane waves and PAW, and any other functional is a single point on that structure, scaled to its own volume but for HSE06 and TASK. The strain lies in the fault's plane, and the crystal is free along the normal. Against measured intrinsic faults in eight fcc metals, three of them from compilations, the median error was 7% (11 mJ/m²) in r²SCAN, 9% in PBEsol and 21% in RPBE. Other stackings weren't checked, nor any hcp metal but Co. The effect of strain or of carriers hasn't been checked against measurements."}, {"for": ["none"], "about": "r²SCAN relaxed a member in our DFT code, with plane waves and PAW, and any other functional is a single point on that structure, scaled to its own volume but for HSE06 and TASK. Against measured intrinsic faults in eight fcc metals, three of them from compilations, the median error was 7% (11 mJ/m²) in r²SCAN, 9% in PBEsol and 21% in RPBE. Other stackings weren't checked, nor any hcp metal but Co."}], "members": [{"member": "−2% of biaxial strain", "r2SCAN": -177.0, "PBEsol": -165.0, "RPBE": -156.0, "LDA": -167.0, "r2SCAN in VASP": -168.0}, {"member": "none", "r2SCAN": -252.0, "PBEsol": -239.0, "RPBE": -222.0, "LDA": -244.0}, {"member": "+2% of biaxial strain", "r2SCAN": -333.0, "PBEsol": -318.0, "RPBE": -292.0, "LDA": -327.0}], "agreement": {"margin": 2.0, "all methods": {"on_each_member's_sign": {"agree": 3, "disagree": 0}, "on_each_pair's_order": {"agree": 3, "disagree": 0}}, "PBEsol against r2SCAN": {"on_each_member's_sign": {"agree": 3, "disagree": 0}, "on_each_pair's_order": {"agree": 3, "disagree": 0}, "mean_difference": 13.3, "mean_absolute_difference_as_percent_of_the_mean_size": 5.2, "mean_absolute_difference_in_changes_between_members_as_percent_of_their_mean_size": 1.9}, "RPBE against r2SCAN": {"on_each_member's_sign": {"agree": 3, "disagree": 0}, "on_each_pair's_order": {"agree": 3, "disagree": 0}, "mean_difference": 30.7, "mean_absolute_difference_as_percent_of_the_mean_size": 12.1, "mean_absolute_difference_in_changes_between_members_as_percent_of_their_mean_size": 12.8}, "LDA against r2SCAN": {"on_each_member's_sign": {"agree": 3, "disagree": 0}, "on_each_pair's_order": {"agree": 3, "disagree": 0}, "mean_difference": 8.0, "mean_absolute_difference_as_percent_of_the_mean_size": 3.1, "mean_absolute_difference_in_changes_between_members_as_percent_of_their_mean_size": 2.6}}}]}